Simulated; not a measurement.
{"formula": "CsBi4Te6", "space_group": "C2/m", "property": "relaxed structure and ground state", "method": {"name": "SCAN", "program": "VASP 6.6.1", "in_general": "The crystal is relaxed with density functional theory in VASP, a plane-wave PAW code, using SCAN, a meta-GGA functional, with spin. DFT starts from a learned potential's guess (PET-MAD or PET-OMat) where that lies near the starting structure, and from the starting structure too where the guess goes far. A few collinear magnetic orders are tried wherever a moment survives, and the relaxation keeps the starting symmetry unless such an order lowers it. All this is at 0 K, for perfectly ordered crystals, without zero-point energy, spin–orbit coupling, a Hubbard U or long-range dispersion forces. VASP gives the energies, forces and stresses, and our own optimiser moves the atoms and the cell, with the stress corrected for the finite cutoff.", "caveats": ["Spin–orbit coupling, which is left out, may narrow or close this gap. In our tests on 266 insulators with bismuth, pooled over methods from PBE and r²SCAN to hybrids and G₀W₀, it took 0.45 eV off the gap in the median, and up to 1.7."]}, "structure": {"cell": {"a": 52.104, "b": 4.418, "c": 14.494, "beta": 100.89}, "sites": [["Cs", "4i", 0.0542, 0, 0.0139], ["Cs", "4i", 0.3129, 0, 0.9831], ["Bi", "4i", 0.0151, 0, 0.2972], ["Bi", "4i", 0.041, 0, 0.6399], ["Bi", "4i", 0.1357, 0, 0.2523], ["Bi", "4i", 0.1634, 0, 0.5917], ["Bi", "4i", 0.2645, 0, 0.2401], ["Bi", "4i", 0.287, 0, 0.587], ["Bi", "4i", 0.3845, 0, 0.2177], ["Bi", "4i", 0.41, 0, 0.5561], ["Te", "4i", 0.0809, 0, 0.2921], ["Te", "4i", 0.1055, 0, 0.6048], ["Te", "4i", 0.1238, 0, 0.9253], ["Te", "4i", 0.203, 0, 0.2601], ["Te", "4i", 0.2252, 0, 0.5772], ["Te", "4i", 0.2395, 0, 0.9015], ["Te", "4i", 0.3242, 0, 0.2583], ["Te", "4i", 0.3461, 0, 0.5712], ["Te", "4i", 0.3774, 0, 0.8887], ["Te", "4i", 0.4416, 0, 0.2167], ["Te", "4i", 0.4663, 0, 0.5308], ["Te", "4i", 0.4919, 0, 0.8477]], "relaxed_in": "SCAN", "starting_structure": "a measured one from the Crystallography Open Database", "before_relaxation": {"space_group": "C2/m", "cell": {"a": 51.68, "b": 4.385, "c": 14.458, "beta": 101.48}, "sites": [["Cs", "4i", 0.0544, 0, 0.0091], ["Cs", "4i", 0.313, 0, 0.984], ["Bi", "4i", 0.015, 0, 0.2875], ["Bi", "4i", 0.0395, 0, 0.636], ["Bi", "4i", 0.1362, 0, 0.2502], ["Bi", "4i", 0.1627, 0, 0.5917], ["Bi", "4i", 0.2647, 0, 0.2411], ["Bi", "4i", 0.2876, 0, 0.5888], ["Bi", "4i", 0.3856, 0, 0.2222], ["Bi", "4i", 0.4115, 0, 0.5632], ["Te", "4i", 0.0799, 0, 0.2845], ["Te", "4i", 0.1043, 0, 0.6001], ["Te", "4i", 0.1235, 0, 0.921], ["Te", "4i", 0.202, 0, 0.2563], ["Te", "4i", 0.2249, 0, 0.5766], ["Te", "4i", 0.2396, 0, 0.9015], ["Te", "4i", 0.3245, 0, 0.2572], ["Te", "4i", 0.3467, 0, 0.5726], ["Te", "4i", 0.3772, 0, 0.891], ["Te", "4i", 0.4426, 0, 0.2194], ["Te", "4i", 0.4678, 0, 0.5388], ["Te", "4i", 0.4924, 0, 0.8594]]}}, "values": {"volume_Å3_per_atom": 37.23, "density_g_per_cm3": 7.03, "formation_energy_eV_per_atom": -0.343, "band_gap_eV": 0.33, "least_direct_gap_eV": 0.35, "magnetic_order": "none"}, "measured": ["Measured at an unlisted temperature: a = 51.680 Å, b = 4.385 Å, c = 14.458 Å and β = 101.48° (Lin et al., Dalton Transactions, 2016; COD 7039715). The relaxed volume is 2.0% larger. In the measured cell, the relaxed fractional coordinates put every atom within 0.17 Å of its measured place."], "notes_on_the_results": {"notes": ["Relaxed CsBi₄Te₆: space group C2/m, 44 atoms in the primitive cell, 37.23 Å³ per atom, 7.03 g/cm³", "Neighbours: Cs1 has 10 Te at 4.01 to 4.28 Å. Cs2 has 9 Te at 3.78 to 4.11 Å. Bi1 and Bi2 have 5 Te at 3.02 to 3.49 Å and 1 Bi at 3.22 Å. Bi3 and Bi5 have 6 Te at 3.00 to 3.49 Å. Bi4, Bi6, Bi7 and Bi8 have 6 Te at 2.98 to 3.37 Å [BiTe₆ octahedron, uneven bonds, angles 82 to 96°]. Te1 has 4 Bi (1 at 3.02, 2 at 3.09 and 1 at 3.44 Å) and 1 Cs at 4.01 Å. Te2, Te5 and Te8 have 6 Bi at 3.06 to 3.49 Å. Te3 and Te9 have 2 Bi at 3.00 Å (95° apart), 2 Te at 3.49 Å and 3 Cs at 3.86 to 4.20 Å. Te4 has 4 Bi (2 at 3.10, 1 at 3.27 and 1 at 3.49 Å) and 2 Cs at 4.11 Å. Te6 has 2 Bi at 3.00 Å (95° apart) and 3 Cs (1 at 3.78 and 2 at 4.11 Å). Te7 has 4 Bi (1 at 3.07, 2 at 3.08 and 1 at 3.30 Å) and 1 Cs at 3.92 Å. Te10 has 3 Bi (1 at 2.98 and 2 at 3.05 Å) and 2 Cs at 4.05 Å. Te11 has 5 Bi (1 at 3.02, 2 at 3.28 and 2 at 3.33 Å). Te12 has 2 Bi at 3.02 Å (94° apart) and 4 Cs (2 at 4.06 and 2 at 4.28 Å).", "DFT ends in this structure both from the starting structure and from a learned potential's guess.", "Formation energy: −0.343 eV per atom, from bcc Cs (space group Im-3m), rhombohedral Bi (space group R-3m) and trigonal Te (space group P3_121).", "Magnetism: no moments survive from a start with parallel spins.", "Band gap (SCAN): 0.33 eV, indirect, from Γ to a point near k = (0.23, 0, −0.14). At their nearest, the two edges' k-points lie 0.06 Å⁻¹ apart. The least direct gap is 0.35 eV, at Γ. Spin–orbit coupling, which is left out, may narrow or close this gap. In our tests on 266 insulators with bismuth, pooled over methods from PBE and r²SCAN to hybrids and G₀W₀, it took 0.45 eV off the gap in the median, and up to 1.7. Here k is in the reciprocal axes of the conventional cell."]}, "run_times": {"this_calculation": ["The learned potential PET-MAD, first guess at the structure, which DFT may not use (44 atoms): 12 s on 4 vCPUs (AMD EPYC).", "VASP, SCAN single point, 2 runs (44 atoms, 10 k-points, spin-polarised, light settings): 26 to 29 min each on 16 vCPUs.", "The learned potential PET-OMat, finite-difference Hessian to precondition DFT's relaxation, 3 runs (44 atoms): 13 to 20 s each on 4 vCPUs, summing to 48 s.", "VASP, SCAN relaxation, 3 runs (44 atoms): from 93 min (10 k-points, 5 steps) to 2.4 h (20 k-points, 6 steps) on 32 vCPUs (AMD EPYC), summing to 6.2 h.", "VASP, SCAN single point with band energies (44 atoms, 40 k-points, bands at 65 k-points): 2.1 h on 32 vCPUs (AMD EPYC).", "Together these used 283 vCPU-hours."]}}